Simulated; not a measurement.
{"formula": "C12H9N2O5PV", "space_group": "P2_1/m", "property": "refractive index and optical absorption", "method": {"name": "r²SCAN+rVV10 by independent particles, moved to HSE06's gap, without excitons, local fields, phonons or spin–orbit coupling", "program": "dft", "known_error": "We have no test on magnets, and in our tests on 54 other crystals with direct gaps over 1.2 eV, it missed the refractive index measured below the gap by 3% on average."}, "notes": ["The onsets share the error of HSE06's gap. In our tests on seven magnetic oxides of Ti or V, HSE06's gap was 0.9 to 2.2 eV wider than the measured one.", "Coordinates of k are in the reciprocal axes of the conventional cell.", "The remaining notes are on the crystal's structure and ground state.", "Without a U, the gap in r²SCAN+rVV10 of a compound with moments on an open d shell can be several times too narrow.", "r²SCAN+rVV10 can choose the wrong magnetic order, or give one to a crystal that really has none."], "caution": "Some of these results are doubtful; see the notes after them.", "values": {"refractive_index_at_long_wavelengths": 1.86, "electronic_permittivity": 3.46, "refractive_index_at_589_nm": 1.92, "refractive_index_at_589_nm_by_polarisation": {"along b": 1.61, "at 40° from c": 2.01, "at 27° from a": 2.12}, "birefringence_at_long_wavelengths": 0.451, "birefringence_at_589_nm": 0.509, "abbe_number": 16, "onset_of_direct_absorption_at_1_per_μm_eV": 3.01, "onset_above_band_gap_eV": 0.06, "onset_of_direct_absorption_at_10_per_μm_eV": 4.52, "direct_absorption_at_589_nm_per_μm": 0, "efficiency_of_an_ideal_solar_cell_0.5_μm_thick_by_direct_absorption_percent": 4.2}, "structure": {"cell": {"a": 9.649, "b": 6.318, "c": 9.896, "beta": 102.92}, "sites": [["N", "2e", 0.0767, 0.25, 0.3256], ["N", "2e", 0.2952, 0.25, 0.1995], ["H", "2e", 0.2419, 0.25, 0.8], ["H", "2e", 0.4402, 0.25, 0.6899], ["H", "2e", 0.4844, 0.25, 0.9531], ["H", "2e", 0.5087, 0.25, 0.2134], ["H", "2e", 0.6875, 0.25, 0.1153], ["H", "2e", 0.7448, 0.25, 0.3758], ["H", "2e", 0.7749, 0.25, 0.8964], ["H", "2e", 0.9745, 0.25, 0.7804], ["H", "2e", 0.9979, 0.25, 0.5021], ["V", "2e", 0.2939, 0.25, 0.4298], ["C", "2e", -0.0054, 0.25, 0.8928], ["C", "2e", 0.0472, 0.25, 0.1852], ["C", "2e", 0.1378, 0.25, 0.9718], ["C", "2e", 0.1636, 0.25, 0.1179], ["C", "2e", 0.2569, 0.25, 0.9121], ["C", "2e", 0.3913, 0.25, 0.9973], ["C", "2e", 0.4059, 0.25, 0.1414], ["C", "2e", 0.7962, 0.25, 0.175], ["C", "2e", 0.8272, 0.25, 0.3177], ["C", "2e", 0.8837, 0.25, 0.9569], ["C", "2e", 0.9071, 0.25, 0.1044], ["C", "2e", 0.9694, 0.25, 0.3898], ["P", "2e", 0.6193, 0.25, 0.5954], ["O", "2e", 0.2688, 0.25, 0.5862], ["O", "2e", 0.5018, 0.25, 0.4626], ["O", "2e", 0.5444, 0.25, 0.7239], ["O", "4f", 0.2847, 0.557, 0.3927]], "relaxed_in": "r²SCAN+rVV10", "starting_structure": "a measured one from the Crystallography Open Database"}, "ground_state": {"method": "r²SCAN+rVV10", "program": "dft", "energy_above_hull_meV_per_atom": 166, "magnetic_order": "antiferromagnetic"}, "notes_on_the_results": {"notes": ["Every transition is moved up by 1.75 eV, which makes the least direct gap 2.96 eV, as in HSE06. That is also its band gap, to within 0.02 eV.", "The transition across r²SCAN+rVV10's least direct gap, at the zone-boundary point k = (0, 0, 0.5), is weak: its Kane energy 2|p|²/m is 0.02 eV, as a mean over polarisations. The first transition at that point whose mean Kane energy is 1 eV or more lies 1.51 eV higher.", "Some polarisation reaches 1 per μm at 2.97 eV, and at 3.65 eV all of them do, a spread of 0.67 eV. The first polarisation lies at 38° from c and the last along b, 90° apart.", "Up to 10 eV, the mean ε₂, smoothed, has peaks of 0.69 at 3.2 eV, 5.9 at 5.6 eV, 3.2 at 6.6 eV and 2.4 at 8.5 eV.", "Sunlight (AM1.5G) offers 2.1 mA/cm² above the band gap of 2.95 eV, of which a film 500 nm thick on a mirror, with no reflection at its front, absorbs 1.7. With only the radiative loss of a perfect absorber with that gap, a film's efficiency would be 4.2%. That is as uncertain as the absorption near the edge.", "The shift exceeds the gap that it corrects, so the strength of the absorption near the edge is uncertain. Where that absorption is strong, the index is uncertain too, even at long wavelengths. In a magnet one shift for all transitions is crude, and those within an ion's own shell, which colour many such crystals, are missing. Local fields would lower the index and the absorption most for light polarised perpendicular to its chains."]}, "run_times": {"this_property": ["HSE06 single point with band energies (60 atoms, 18 k-points, bands at 6 k-points, spin-polarised): 90 s on 32 vCPUs (AMD EPYC).", "r²SCAN+rVV10 single point with independent-particle optics, 2 runs (60 atoms, 72 k-points, spin-polarised): 3.1 min (1 k-point for the optics, 82 empty bands) and 44 min (154 empty bands) on 16 vCPUs (AMD EPYC).", "Together these used 13 vCPU-hours."]}}